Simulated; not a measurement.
{"formula": "Y2Co2AlSn3", "space_group": "Cm", "property": "relaxed structure and formation energy", "method": {"name": "r²SCAN", "program": "dft", "known_error": "On alloys and other crystals with few anions or none in our tests, it missed measured formation enthalpies by 0.05 eV per atom and volumes by 1.5% on average. Its competing phases and elements may have used any of our builds. Put on one zero, their energies agreed within 0.13 meV per atom in nine of ten, but about one magnetic run in fifty ended in another state."}, "notes": ["A learned potential took the relaxation's first steps, and DFT finished it. No distortion of lower symmetry was looked for, except any that an order of spins or orbitals brings, so the crystal may be unstable against one.", "The values with spin–orbit coupling rest on a further run, with no atom moved. All the others leave it out.", "The hull is built from a list of measured and predicted phases of these elements, in the same method. Most of those were relaxed by a learned potential and then loosely by DFT, which in a few left the potential's cell as it was.", "In our tests the cohesive energies of 22 transition metals missed by 0.4 eV per atom on average, and a compound carries its elements' errors in proportion.", "The states at the Fermi level are averaged over about 0.1 eV.", "A label such as Y1 counts that element's sites, in the structure's order.", "Our list of phases has no other structure of this formula, so none was compared.", "r²SCAN puts the magnetic metals Cr, Fe and Co too low in energy beside many of their compounds, so one that has been made can seem unstable, most of all where that element is among its competing phases. In our tests, the formation energies of CoSb, Co₂P, Zr₂Co, HfCo₂, FeGe, FeSi and Cr₃Si lay about 0.1 to 0.2 eV per atom above measured ones, but those of Pt's alloys with Cr or Fe (CrPt₃, FePt, FePt₃ and Fe₃Pt) lay about as far below. r²SCAN puts grey tin, the reference for Sn, about 0.1 eV per atom too far below white tin, the metal (against the real difference in Mehl et al., arXiv:2010.07168). So a metal's formation energy can be about 0.1 eV too high for each Sn atom, as our fit to measured intermetallics also finds, with a wide scatter. That changes its energy above the hull only where elemental Sn is a competing phase."], "structure": {"cell": {"a": 10.523, "b": 4.186, "c": 7.115, "beta": 89.89}, "sites": [["Y", "2a", 0, 0, 0], ["Y", "2a", 0.1317, 0, 0.516], ["Co", "2a", 0.268, 0, 0.996], ["Co", "2a", 0.8456, 0, 0.5024], ["Al", "2a", 0.7239, 0, 0.8063], ["Sn", "2a", 0.4158, 0, 0.2986], ["Sn", "2a", 0.4155, 0, 0.7074], ["Sn", "2a", 0.7046, 0, 0.1969]], "relaxed_in": "r²SCAN", "before_relaxation": {"source": "a calculated one from the Open Quantum Materials Database", "space_group": "Cm", "cell": {"a": 10.558, "b": 4.208, "c": 7.165, "beta": 90.1}, "sites": [["Y", "2a", 0, 0, 0], ["Y", "2a", 0.1318, 0, 0.516], ["Co", "2a", 0.268, 0, 0.9953], ["Co", "2a", 0.8451, 0, 0.5045], ["Al", "2a", 0.7216, 0, 0.8065], ["Sn", "2a", 0.417, 0, 0.2983], ["Sn", "2a", 0.4173, 0, 0.7082], ["Sn", "2a", 0.7042, 0, 0.1979]]}}, "values": {"formation_energy_eV_per_atom": -0.452, "energy_above_hull_meV_per_atom": 135, "cohesive_energy_eV_per_atom": 4.34, "band_gap_eV": 0.0, "states_at_fermi_level_per_eV_per_atom": 0.29, "unenhanced_sommerfeld_coefficient_mJ_per_K2_per_mol_of_atoms": 0.68, "density_g_per_cm3": 7.19, "volume_Å3_per_atom": 19.59, "magnetic_order": "none", "formation_energy_with_spin_orbit_eV_per_atom": -0.453, "band_gap_with_spin_orbit_eV": 0.0, "states_at_fermi_level_with_spin_orbit_per_eV_per_atom": 0.29, "dimensions_of_bonding": 3, "is_polar": true, "nearest_neighbours_Å": {"Co–Al": 2.51, "Co–Sn": 2.57, "Y–Co": 2.82}, "neighbours": {"Y1": "3 Co (1 at 2.82 and 2 at 3.22 Å), 7 Sn at 3.08 to 3.41 Å, 3 Al (1 at 3.22 and 2 at 3.44 Å) and 1 Y at 3.71 Å", "Y2": "3 Co (1 at 3.01 and 2 at 3.07 Å), 2 Al at 3.10 Å, 8 Sn at 3.18 to 3.46 Å and 1 Y at 3.71 Å [1 more Co at 3.71 Å]", "Co1": "2 Al at 2.53 Å, 4 Sn (1 at 2.57, 2 at 2.62 and 1 at 2.66 Å) and 3 Y (1 at 2.82 and 2 at 3.22 Å)", "Co2": "1 Al at 2.51 Å, 5 Sn (1 at 2.63, 2 at 2.65 and 2 at 2.66 Å) and 3 Y (1 at 3.01 and 2 at 3.07 Å)", "Al": "3 Co (1 at 2.51 and 2 at 2.53 Å), 4 Sn (1 at 2.79, 2 at 2.99 and 1 at 3.32 Å) and 5 Y (2 at 3.10, 1 at 3.22 and 2 at 3.44 Å)", "Sn1": "3 Co (2 at 2.65 and 1 at 2.66 Å), 4 Sn (1 at 2.91, 1 at 3.12 and 2 at 3.14 Å) and 5 Y (2 at 3.11, 1 at 3.36 and 2 at 3.46 Å)", "Sn2": "3 Co (1 at 2.57 and 2 at 2.66 Å), 1 Sn at 2.91 Å, 3 Al (2 at 2.99 and 1 at 3.32 Å) and 5 Y (2 at 3.08, 1 at 3.29 and 2 at 3.38 Å)", "Sn3": "3 Co (2 at 2.62 and 1 at 2.63 Å), 1 Al at 2.79 Å, 3 Sn (1 at 3.12 and 2 at 3.14 Å) and 5 Y (2 at 3.18, 2 at 3.32 and 1 at 3.41 Å)"}, "lowest_mixture_of_other_formulas": [{"formula": "YSn2", "space_group": "Cmcm", "share_of_atoms": 0.375, "formation_energy_eV_per_atom": -0.639, "structure_is_from": "the Materials Project"}, {"formula": "CoAl", "space_group": "Pm-3m", "share_of_atoms": 0.25, "formation_energy_eV_per_atom": -0.537, "structure_is_from": "the Materials Project"}, {"formula": "YSn", "space_group": "Cmcm", "share_of_atoms": 0.25, "formation_energy_eV_per_atom": -0.853, "structure_is_by_analogy": true}, {"formula": "Co", "share_of_atoms": 0.125}], "energy_above_that_mixture_meV_per_atom": 135}, "notes_on_the_results": {"notes": ["The formation energy is relative to hcp Y (ferromagnetic in r²SCAN, unlike the real metal; the moments lower that metal by about 40 meV per Y atom), ferromagnetic fcc Co (lower in r²SCAN than its usual form), fcc Al and grey Sn.", "No lower state came from starting with parallel or opposed spins."]}, "run_times": {"relaxation_and_ground_state": ["The learned potential PET-OMat, first guess at the structure, which DFT may not use (8 atoms): 7 s on 4 vCPUs (AMD EPYC).", "r²SCAN single point, 9 runs (8 atoms): from 9 s (240 k-points, light settings) to 35 s (225 k-points, spin-polarised, light settings) on 4 vCPUs, summing to 3.1 min.", "r²SCAN single point, 5 runs: from 19 s (8 atoms, 576 k-points) to 46 s (16 atoms, 120 k-points, spin-polarised, light settings) on 16 vCPUs (AMD EPYC), summing to 2.7 min.", "r²SCAN relaxation (8 atoms, 240 k-points, 7 steps): 19 s on 16 vCPUs (AMD EPYC).", "r²SCAN single point with band energies (8 atoms, 288 k-points, bands at 377 k-points): 17 s on 16 vCPUs (AMD EPYC).", "r²SCAN single point with density of states (8 atoms, 108 k-points, 864-point k-mesh for the density of states): 12 s on 16 vCPUs (AMD EPYC).", "r²SCAN+SOC single point with density of states (8 atoms, 108 k-points, 864-point k-mesh for the density of states): 38 s on 16 vCPUs (AMD EPYC).", "Together these used 79 vCPU-minutes."]}}